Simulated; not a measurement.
{"formula": "AgBiSe2", "space_group": "Fdd2", "property": "band gap", "method": {"name": "HSE06, without phonons or spin–orbit coupling, but for the values that name the coupling", "program": "dft", "known_error": "In our tests on 56 compounds of Tl, Pb or Bi, HSE06 without spin–orbit coupling missed the measured gap by 0.5 eV on average, and was usually too wide."}, "notes": ["HSE06's band edges were sought on its k-mesh, at points where the ground state's bands lie at or near their edges, and where its own levels pointed to a narrower gap. So a place that symmetry doesn't fix is usually taken from those bands, and is only rough.", "The change that spin–orbit coupling makes to the gap is from HSE06 made self-consistent with it.", "The gap with the coupling is the one to compare with measurement.", "In our tests on 16 gaps under 4 eV, HSE06 with the coupling was 0.2 eV narrower than measured on average, and it can be 1 eV narrower in an ionic crystal.", "Coordinates of k are in the reciprocal axes of the conventional cell."], "caution": "Some of these results are doubtful; see the notes after them.", "values": {"band_gap_eV": 0.75, "gap_type": "indirect", "valence_top_at": "near k = (0, 0, 0.84)", "conduction_bottom_at": "near k = (0.94, 0.03, 0.13)", "least_direct_gap_eV": 0.87, "least_direct_gap_at": "near k = (0.13, 0.03, 0.94)", "band_gap_with_spin_orbit_eV": 0.18, "least_direct_gap_with_spin_orbit_eV": 0.36}, "measured": ["Measured on AgBiSe2 (P-3m1): band gap 0.6 eV (at an unstated temperature)."], "structure": {"cell": {"a": 8.248, "b": 11.62, "c": 8.3}, "sites": [["Ag", "8a", 0, 0, 0], ["Bi", "8a", 0, 0, 0.4792], ["Se", "16b", 0.0106, 0.2467, 0.961]], "relaxed_in": "r²SCAN+rVV10", "starting_structure": "a calculated one from the Alexandria database"}, "ground_state": {"method": "r²SCAN+rVV10", "program": "dft", "energy_above_hull_meV_per_atom": 42, "band_gap_eV": 0.51, "band_gap_with_spin_orbit_eV": 0.0, "magnetic_order": "none"}, "notes_on_the_results": {"notes": ["In so narrow a gap the coupling may have inverted the bands, which this calculation doesn't check.", "The remaining notes are on the crystal's structure and ground state.", "The crystal's relaxation began in space group Cc with 8 atoms in the primitive cell, and ended within 0.03 Å of the higher symmetry of space group Fdd2.", "The crystal lies 42 meV per atom above another structure of this formula, one from the Materials Project in space group R-3m."]}, "run_times": {"this_property": ["HSE06 single point with band energies, 3 runs (8 atoms): from 41 s (48 k-points, bands at 14 k-points) to 50 s (75 k-points, bands at 15 k-points) on 16 vCPUs (Intel Xeon), summing to 2.2 min.", "HSE06 single point, 3 runs (8 atoms): from 21 s (48 k-points) to 36 s (75 k-points) on 16 vCPUs (Intel Xeon), summing to 81 s.", "HSE06+SOC single point with band energies, 6 runs (8 atoms, 48 k-points): from 3.5 min (bands at 5 k-points) to 5.8 min (bands at 15 k-points) on 32 vCPUs (Intel Xeon), summing to 26 min.", "Together these used 15 vCPU-hours."]}}